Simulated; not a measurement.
{"formula": "AcWO4Br", "space_group": "C2/m", "property": "effective masses", "method": {"name": "r²SCAN without spin–orbit coupling or phonons, as the bare bands' conductivity masses, averaged over each edge's carriers at 300 K", "program": "The DFT code and BoltzTraP2 26.3.1", "known_error": "In our tests against HSE06 with spin–orbit coupling, r²SCAN's mean masses were 8% off for the electrons of 12 semiconductors and 13% off for the holes of nine, which were mostly too light."}, "notes": ["A carrier's mass is the harmonic mean over directions.", "The distance to the next band is the least at one k-point, among the states within 0.1 eV of the edge.", "Spin–orbit coupling on its heavy atoms can change the masses markedly.", "Values are capped at 50 mₑ. A heavier mass is only rough, and the interpolation's noise can make it far too light.", "Coordinates of k are in the reciprocal axes of the conventional cell.", "The remaining notes are on the crystal's structure and ground state.", "In a wide-gap oxide of Ti, V, Nb, Ta, Mo or W, the gap in r²SCAN is typically 0 to 15% below the measured edge of absorption, by our tests."], "structure": {"cell": {"a": 11.072, "b": 7.759, "c": 7.32, "beta": 105.61}, "sites": [["Ac", "4i", 0.2324, 0, 0.137], ["W", "4i", 0.3661, 0, 0.7422], ["O", "4i", 0.3003, 0, 0.4941], ["O", "4i", 0.4689, 0, 0.2066], ["O", "8j", 0.187, 0.3205, 0.1458], ["Br", "4i", 0.0213, 0, 0.7529]], "relaxed_in": "r²SCAN", "starting_structure": "a calculated one from the Alexandria database"}, "values": {"electron_mass_mₑ": 1.9, "electron_masses_by_direction_mₑ": {"at 2° from a": 1.7, "along b": 2.0, "at 2° from the normal to the ab plane": 2.2}, "electron_density_of_states_mass_mₑ": 1.8, "effective_density_of_conduction_states_at_300_K_per_cm3": 6.1e+19, "conduction_bottom_at": "zone-boundary point k = (0, 0, 0.5)", "distance_to_the_next_conduction_band_eV": 0.19, "hole_mass_mₑ": 1.5, "hole_masses_by_direction_mₑ": {"along c": 0.48, "normal to the bc plane": "over 50", "along b": "over 50"}, "hole_density_of_states_mass_mₑ": 9.2, "effective_density_of_valence_states_at_300_K_per_cm3": 7.1e+20, "valence_top_at": "Γ", "distance_to_the_next_valence_band_eV": 0.4}, "ground_state": {"method": "r²SCAN", "program": "dft", "energy_above_hull_meV_per_atom": 0, "magnetic_order": "none"}, "notes_on_the_results": {"notes": ["Holes, whose edge lies at Γ: 0.48 mₑ along c, 740 normal to the bc plane and 4800 along b, with a harmonic mean of 1.45. Their density-of-states mass, with all bands and valleys, is 9.24 mₑ. At the edge's own wavevector, the next band lies 0.49 eV lower. Among the states within 0.1 eV of the edge, that vertical distance falls to about 0.40 eV."]}, "run_times": {"this_property": ["r²SCAN single point with band energies, 5 runs (14 atoms, 30 k-points): from 11 s (bands at 55 k-points) to 49 s (bands at 320 k-points) on 16 vCPUs (Intel Xeon), summing to 3.0 min.", "r²SCAN single point with band energies (14 atoms, 30 k-points, bands at 1 k-point): 26 s on 4 vCPUs (Intel Xeon).", "BoltzTraP2, band interpolation and Boltzmann transport (14 atoms, 5 bands, 574 irreducible k-points): 4 s on 4 vCPUs (Intel Xeon).", "Together these used 50 vCPU-minutes."]}}